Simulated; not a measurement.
{"material": "amorphous SiO₂/largely crystalline HfO₂ with an oxide layer of 75% V and 25% Sc", "family": "dipole layers between amorphous silica and largely crystalline hafnia", "design": {"dopant": "V", "codopant": "Sc", "share": 25}, "added_cations_1e14_per_cm2": {"Sc": 1.81, "V": 5.44}, "method": "Learned potentials made this structure. NEP89 quenched the two films, and PET-MAD relaxed them, and then, with every mass set to 25 u, melted the middle of the stack at 5000 K, held it at 3200 K for 4.5 ps, cooled it to 1400 K in 9 ps and then to 100 K, and relaxed it. r²SCAN at 500 eV (PAW, Γ point, dipole correction) then relaxed it for up to 12 steps, towards 0.12 eV/Å. Atoms tagged 0 stayed where the potentials put them, and those tagged 2 moved as one body. The undoped stacks' and crystalline oxides' values were calculated beforehand in the DFT code, with the same PAW files. A threshold shift is the vacuum step of a blank, which is the same stack with a layer of HfO₂, less this stack's.", "check_against_measurements": "This method missed its check: for six elements, differences between mean shifts were 0.32 V off, where 0.25 was allowed and predicting no change gives 0.44. That supports a large change's direction, and not its size. The other quantities are unchecked. Measured with Sc alone, in other stacks: −0.05 V for a whole film of its oxide, with fixed charge taken out (Adachi et al., ECS Transactions 11(4), 157, 2007). No measured shift was compared for V.", "limits": "There is no silicon channel, gate metal or fixed charge, and the layer was put at the interface by hand. The potentials have no explicit long-range electrostatics. PET-MAD's energies favour large dipoles more than r²SCAN's do, so it probably exaggerates differences between layers. The slab's free faces can set its gap. The melt's height is fixed by an assumed volume for each oxide, which the added thickness mostly repeats.", "note": "This is one small glass. Its step scatters from glass to glass by 0.6 to 1.2 V, depending on the layer, so only the mean of many is a prediction. A state's shares are as the DFT code divides it among the atoms, and another division would give other shares.", "zero_of_the_shifts": "The blank only adds HfO₂ to HfO₂, which should shift nothing, yet its vacuum step lies 0.26 ± 0.05 V from that of the stack with no layer, for an unknown cause. So the zero of these shifts is unsure by about that much, and those from the blank were mostly more negative than the measured ones. This layer's mean shift is negative from the blank and positive from the stack with no layer, so the calculation doesn't show which way it moves a threshold.", "threshold_shift_of_all_cells_V": {"mean": -0.127, "standard_error": 0.072, "cells": 121, "mean_from_the_stack_with_no_layer": 0.141}, "r2SCAN": {"vacuum_step_hafnia_less_silica_eV": -2.615, "slab_gap_eV": 1.634, "highest_filled_state_shares": {"O": 0.96, "Si": 0.02, "Hf": 0.0, "V": 0.01, "Sc": 0.01}, "lowest_empty_state_shares": {"O": 0.23, "Si": 0.0, "Hf": 0.04, "V": 0.74, "Sc": 0.0}, "threshold_shift_V": 0.975, "largest_force_left_eV_per_angstrom": 0.092, "dopants": {"Sc": {"effective_coordination_number": 4.73, "oxygen_bond_angstrom": 2.057, "share_of_its_oxygens_on_Si": 0.45, "share_of_its_oxygens_on_Hf": 0.45}, "V": {"effective_coordination_number": 3.85, "oxygen_bond_angstrom": 1.721, "share_of_its_oxygens_on_Si": 0.12, "share_of_its_oxygens_on_Hf": 0.68}}, "Si_O_Si_bridges": 44, "oxygens_on_one_Si": 8, "O_O_bonds": 0}, "HSE06_on_that_structure": {"vacuum_step_hafnia_less_silica_eV": -2.795, "slab_gap_eV": 2.877}, "structure_from_the_learned_potentials": {"cell_angstrom": [10.5, 10.5, 30.0], "elements": "O O Si O Si O Si O O O O Si O Si O O Si O O O O O O Si O O O O Si O O O Si Si Si O O Si O O Si O Si O O Si Si O O Si O Si Si O Si Si O O O O O O O O O O O Si O O Si Si O O Hf Hf O O O Hf Hf O O O O Hf Hf O Hf O Hf Hf O O O O O O O Hf Hf O O O O O O O O O Hf Hf O O O Hf Hf O O Hf O Hf O O O O Hf O Hf Hf O Hf Hf O O O O O Hf O Hf O O O O V O O O O O V Sc O V O O O V Sc O O O V O O O V O O", "tags": "00001100111011010101000000110000100001011011001110101111010001100100101011122122111212212221211121221111211112211212122221222111222112221212122111111111111111111111111111", "positions_angstrom": [[2.664, 7.051, 7.667], [5.564, 3.476, 8.138], [6.219, 0.589, 7.168], [2.446, 10.055, 9.078], [5.198, 4.267, 11.906], [9.33, 3.576, 11.797], [6.163, 3.412, 6.638], [1.375, 8.033, 5.634], [0.569, 7.124, 12.301], [6.68, 6.747, 10.264], [0.479, 9.656, 10.536], [8.824, 4.387, 7.456], [4.794, 5.84, 11.97], [4.328, 1.726, 13.34], [7.292, 1.156, 8.28], [0.542, 5.205, 10.597], [5.41, 6.345, 6.144], [4.087, 7.218, 9.934], [6.736, 7.254, 5.835], [8.019, 7.707, 14.252], [0.376, 8.959, 7.886], [8.032, 5.595, 8.136], [9.531, 3.603, 8.696], [0.558, 3.048, 8.718], [3.46, 4.846, 8.716], [6.916, 9.828, 6.434], [4.52, 3.33, 13.079], [6.566, 10.326, 10.558], [0.179, 8.973, 6.287], [4.008, 6.889, 5.45], [3.392, 2.081, 8.738], [5.607, 4.732, 5.82], [0.385, 3.832, 11.442], [7.649, 8.38, 6.626], [3.836, 6.4, 8.594], [9.908, 4.815, 6.315], [5.872, 1.86, 6.171], [9.844, 10.403, 11.345], [5.21, 6.528, 7.743], [1.373, 7.518, 9.803], [7.822, 3.071, 12.065], [7.77, 8.082, 8.236], [5.276, 7.079, 11.026], [9.272, 7.013, 10.137], [9.162, 8.438, 5.988], [3.307, 0.58, 8.116], [7.938, 6.822, 9.234], [0.022, 0.82, 12.477], [2.728, 1.637, 13.626], [0.934, 4.253, 6.21], [4.646, 3.554, 10.559], [4.21, 3.451, 9.002], [7.493, 1.0, 9.894], [4.722, 0.672, 12.187], [1.206, 9.043, 9.266], [5.826, 9.987, 11.965], [0.987, 2.714, 5.588], [7.229, 2.348, 10.716], [1.383, 4.032, 7.739], [1.86, 5.415, 5.576], [4.829, 0.07, 7.864], [0.955, 2.814, 10.269], [9.03, 0.653, 10.183], [2.594, 0.757, 6.661], [7.766, 3.491, 6.656], [7.662, 2.206, 13.403], [0.278, 0.039, 5.781], [2.464, 6.873, 6.047], [5.276, 8.472, 11.834], [0.528, 1.597, 7.97], [0.273, 6.767, 10.724], [1.073, 1.298, 6.44], [2.289, 3.604, 20.741], [0.45, 3.453, 17.213], [8.797, 5.215, 20.49], [2.36, 8.735, 24.129], [0.89, 8.738, 22.736], [4.803, 3.404, 20.818], [8.861, 8.746, 22.528], [2.362, 1.733, 24.128], [1.14, 0.373, 14.034], [9.912, 10.425, 20.818], [9.912, 7.078, 20.909], [1.214, 10.486, 24.55], [2.109, 7.038, 20.137], [2.361, 5.231, 24.126], [10.278, 3.484, 23.013], [10.361, 5.447, 19.079], [7.615, 5.236, 24.113], [3.659, 6.984, 24.499], [5.024, 6.985, 23.023], [3.481, 1.681, 20.381], [3.658, 10.484, 24.504], [7.653, 3.654, 20.089], [3.032, 2.469, 16.347], [2.326, 7.5, 14.876], [8.861, 1.735, 22.531], [8.582, 2.246, 16.36], [0.893, 5.234, 22.73], [5.022, 10.485, 23.026], [3.722, 4.978, 20.344], [6.294, 0.546, 16.943], [8.632, 10.289, 15.032], [4.816, 8.552, 19.129], [3.607, 8.739, 22.543], [7.472, 0.327, 19.972], [5.481, 5.832, 18.835], [1.958, 1.774, 19.001], [0.468, 2.064, 14.985], [6.136, 8.736, 22.73], [5.025, 3.484, 23.023], [8.556, 1.94, 20.45], [7.398, 6.767, 20.611], [6.139, 1.733, 22.736], [10.086, 3.589, 20.926], [10.28, 6.985, 23.012], [0.733, 0.133, 19.153], [8.912, 6.988, 24.481], [6.468, 10.483, 24.548], [7.614, 8.736, 24.115], [8.864, 5.237, 22.528], [3.289, 8.899, 20.416], [1.214, 3.485, 24.55], [8.91, 10.488, 24.492], [3.61, 1.732, 22.542], [4.749, 10.464, 20.859], [0.911, 3.494, 19.222], [4.673, 6.921, 20.938], [7.616, 1.734, 24.119], [10.276, 10.488, 23.016], [3.659, 3.481, 24.499], [2.597, 8.623, 16.596], [6.002, 10.25, 18.743], [6.139, 5.236, 22.729], [6.469, 3.489, 24.544], [1.217, 6.982, 24.544], [4.404, 9.237, 16.752], [8.909, 3.487, 24.484], [8.713, 8.724, 20.38], [3.61, 5.231, 22.543], [4.233, 0.779, 16.497], [0.892, 1.736, 22.734], [6.47, 6.987, 24.543], [2.244, 9.372, 12.944], [0.148, 0.447, 17.19], [5.948, 7.171, 19.619], [5.103, 1.355, 14.732], [1.261, 3.919, 12.773], [7.224, 8.48, 18.938], [10.214, 8.604, 18.985], [4.422, 1.101, 18.591], [0.706, 7.055, 19.091], [7.266, 1.223, 15.064], [2.164, 0.024, 20.765], [8.282, 9.188, 13.762], [8.954, 9.27, 12.104], [2.827, 4.572, 18.509], [2.394, 10.377, 15.74], [10.205, 2.023, 16.605], [1.982, 3.424, 14.461], [2.247, 9.312, 18.56], [6.689, 10.007, 13.35], [9.937, 1.927, 19.062], [3.519, 4.08, 16.849], [2.864, 4.907, 15.516], [1.355, 7.061, 17.579], [5.114, 4.068, 16.822], [1.393, 8.076, 13.552], [6.792, 4.329, 12.119], [0.213, 9.007, 14.353]]}, "structure_after_r2SCAN": {"cell_angstrom": [10.5, 10.5, 30.0], "elements": "O O Si O Si O Si O O O O Si O Si O O Si O O O O O O Si O O O O Si O O O Si Si Si O O Si O O Si O Si O O Si Si O O Si O Si Si O Si Si O O O O O O O O O O O Si O O Si Si O O Hf Hf O O O Hf Hf O O O O Hf Hf O Hf O Hf Hf O O O O O O O Hf Hf O O O O O O O O O Hf Hf O O O Hf Hf O O Hf O Hf O O O O Hf O Hf Hf O Hf Hf O O O O O Hf O Hf O O O O V O O O O O V Sc O V O O O V Sc O O O V O O O V O O", "tags": "00001100111011010101000000110000100001011011001110101111010001100100101011122122111212212221211121221111211112211212122221222111222112221212122111111111111111111111111111", "positions_angstrom": [[2.664, 7.051, 7.667], [5.564, 3.476, 8.138], [6.219, 0.589, 7.168], [2.446, 10.055, 9.078], [5.177, 4.286, 11.9], [9.305, 3.602, 11.784], [6.163, 3.412, 6.638], [1.375, 8.033, 5.634], [0.551, 7.135, 12.283], [6.67, 6.737, 10.26], [0.472, 9.648, 10.53], [8.824, 4.387, 7.456], [4.783, 5.858, 11.971], [4.249, 1.746, 13.265], [7.292, 1.156, 8.28], [0.528, 5.213, 10.569], [5.41, 6.345, 6.144], [4.077, 7.227, 9.932], [6.736, 7.254, 5.835], [7.986, 7.689, 14.219], [0.376, 8.959, 7.886], [8.032, 5.595, 8.136], [9.531, 3.603, 8.696], [0.558, 3.048, 8.718], [3.46, 4.846, 8.716], [6.916, 9.828, 6.434], [4.458, 3.349, 13.052], [6.555, 10.347, 10.554], [0.179, 8.973, 6.287], [4.008, 6.889, 5.45], [3.392, 2.081, 8.738], [5.607, 4.732, 5.82], [0.355, 3.845, 11.412], [7.649, 8.38, 6.626], [3.836, 6.4, 8.594], [9.908, 4.815, 6.315], [5.872, 1.86, 6.171], [9.813, 10.386, 11.302], [5.21, 6.528, 7.743], [1.369, 7.518, 9.796], [7.803, 3.082, 12.04], [7.77, 8.082, 8.236], [5.27, 7.088, 11.014], [9.254, 7.022, 10.142], [9.162, 8.438, 5.988], [3.307, 0.58, 8.116], [7.928, 6.82, 9.225], [-0.046, 0.835, 12.431], [2.654, 1.654, 13.56], [0.934, 4.253, 6.21], [4.653, 3.559, 10.557], [4.21, 3.451, 9.002], [7.482, 1.011, 9.881], [4.68, 0.679, 12.14], [1.208, 9.043, 9.256], [5.802, 10.003, 11.944], [0.987, 2.714, 5.588], [7.228, 2.369, 10.686], [1.383, 4.032, 7.739], [1.86, 5.415, 5.576], [4.829, 0.07, 7.864], [0.947, 2.815, 10.272], [9.015, 0.641, 10.146], [2.594, 0.757, 6.661], [7.766, 3.491, 6.656], [7.646, 2.179, 13.35], [0.278, 0.039, 5.781], [2.464, 6.873, 6.047], [5.273, 8.482, 11.825], [0.528, 1.597, 7.97], [0.258, 6.771, 10.7], [1.073, 1.298, 6.44], [2.058, 3.677, 20.654], [0.328, 3.494, 17.107], [8.58, 5.25, 20.382], [2.118, 8.784, 24.031], [0.647, 8.787, 22.638], [4.579, 3.462, 20.728], [8.618, 8.796, 22.43], [2.119, 1.782, 24.03], [1.069, 0.399, 13.964], [9.702, 10.481, 20.724], [9.695, 7.123, 20.816], [0.972, 10.536, 24.452], [1.903, 7.077, 20.046], [2.118, 5.28, 24.028], [10.035, 3.534, 22.915], [10.159, 5.503, 18.977], [7.372, 5.286, 24.015], [3.416, 7.033, 24.401], [4.781, 7.035, 22.925], [3.301, 1.726, 20.271], [3.415, 10.534, 24.406], [7.456, 3.686, 19.974], [2.908, 2.53, 16.26], [2.333, 7.539, 14.83], [8.618, 1.785, 22.433], [8.468, 2.262, 16.242], [0.65, 5.283, 22.632], [4.779, 10.535, 22.928], [3.493, 5.039, 20.258], [6.184, 0.613, 16.867], [8.593, 10.27, 15.007], [4.619, 8.574, 19.067], [3.364, 8.789, 22.445], [7.28, 0.358, 19.857], [5.283, 5.883, 18.739], [1.782, 1.832, 18.912], [0.381, 2.093, 14.896], [5.894, 8.786, 22.632], [4.782, 3.534, 22.925], [8.364, 1.977, 20.331], [7.175, 6.8, 20.545], [5.896, 1.783, 22.638], [9.862, 3.634, 20.827], [10.037, 7.035, 22.914], [0.56, 0.179, 19.058], [8.669, 7.038, 24.383], [6.226, 10.533, 24.45], [7.371, 8.786, 24.017], [8.622, 5.287, 22.43], [3.078, 8.94, 20.323], [0.971, 3.535, 24.452], [8.667, 10.538, 24.393], [3.368, 1.782, 22.444], [4.527, 10.51, 20.781], [0.715, 3.544, 19.115], [4.464, 6.952, 20.851], [7.373, 1.784, 24.021], [10.033, 10.538, 22.918], [3.416, 3.53, 24.401], [2.526, 8.675, 16.529], [5.825, 10.259, 18.605], [5.896, 5.286, 22.631], [6.227, 3.538, 24.446], [0.974, 7.032, 24.446], [4.322, 9.325, 16.755], [8.666, 3.536, 24.386], [8.512, 8.779, 20.282], [3.368, 5.281, 22.445], [4.117, 0.861, 16.405], [0.65, 1.786, 22.636], [6.228, 7.037, 24.445], [2.2, 9.404, 12.9], [0.047, 0.489, 17.085], [5.75, 7.208, 19.539], [5.02, 1.369, 14.657], [1.222, 3.956, 12.747], [7.03, 8.5, 18.853], [10.021, 8.651, 18.897], [4.266, 1.15, 18.507], [0.509, 7.105, 18.976], [7.18, 1.177, 14.962], [1.957, 0.074, 20.672], [8.261, 9.17, 13.733], [8.922, 9.261, 12.076], [2.659, 4.624, 18.425], [2.319, 10.426, 15.691], [10.088, 2.057, 16.491], [1.917, 3.459, 14.422], [2.076, 9.347, 18.482], [6.667, 10.028, 13.336], [9.761, 1.965, 18.952], [3.415, 4.127, 16.802], [2.807, 4.962, 15.463], [1.18, 7.13, 17.477], [5.009, 4.087, 16.815], [1.374, 8.095, 13.511], [6.766, 4.328, 12.145], [0.179, 9.021, 14.313]]}, "run_times": ["melt and quench of 2 cells with the learned potential PET-MAD, 64 runs (170 atoms): 3,135 to 6,532 s each on 4 vCPUs (AMD EPYC).", "r²SCAN relaxation, 127 runs (170 atoms): 95 to 1,466 s each on 16 vCPUs (AMD EPYC, Intel Xeon).", "HSE06 single point, 4 runs (170 atoms): 606 to 835 s each on 16 vCPUs (AMD EPYC)."]}